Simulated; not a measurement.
{"formula": "Ag2CuPS4", "space_group": "I-4", "property": "band gap under pressure", "method": {"name": "r²SCAN, from cells of slightly less and more volume with the shape and atoms relaxed, at 0 K", "program": "dft", "known_error": "In our tests of r²SCAN on nine mostly stiff crystals without moments, the gap's dE/d ln V was on average 1.0 eV from the measured one and its dE/dP 7 meV per GPa, though a soft crystal's error per GPa can be many times that."}, "notes": ["The remaining notes are on the crystal's structure and ground state.", "r²SCAN puts Cu's and Ag's filled d levels too high, so such a compound's gap is typically 0.6 to 1.1 eV too narrow, and can close."], "structure": {"cell": {"a": 5.645, "c": 10.004}, "sites": [["Ag", "2a", 0, 0, 0], ["Ag", "2c", 0, 0.5, 0.25], ["Cu", "2b", 0, 0, 0.5], ["P", "2d", 0, 0.5, 0.75], ["S", "8g", 0.1926, 0.2699, 0.6308]], "relaxed_in": "r²SCAN", "starting_structure": "a calculated one from the Alexandria database"}, "values": {"gap_slope_with_pressure_meV_per_GPa": 50.3, "gap_slope_with_log_volume_eV": -3.42, "least_direct_gap_slope_with_log_volume_eV": -3.53, "hydrostatic_bulk_modulus_GPa": 67.9}, "ground_state": {"method": "r²SCAN", "program": "dft", "energy_above_hull_meV_per_atom": 6, "band_gap_eV": 1.51, "magnetic_order": "none"}, "notes_on_the_results": {"notes": ["With 2% less and more volume (steps of 0.02 in ln V), and the shape and atoms relaxed, the pressure changes by +1.42 and −1.29 GPa, which is a bulk modulus of 67.9 GPa. Each 1% of volume changes a by 0.25% and c by 0.49%.", "The r²SCAN gap changes by +68 meV when squeezed and by −68 meV when stretched, so dE/d ln V is −3.42 eV and dE/dP is 50.3 meV per GPa.", "The least direct gap changes by +71 meV when squeezed and by −70 meV when stretched, so its dE/d ln V is −3.53 eV and its dE/dP is 51.9 meV per GPa."]}, "run_times": {"this_property": ["r²SCAN relaxation in a fixed cell, 7 runs (8 atoms, 245 k-points): from 6 s (1 step) to 21 s (2 steps) on 16 vCPUs, summing to 83 s.", "r²SCAN single point with band energies, 3 runs (8 atoms, 4×4×4 k-mesh, bands at 46 k-points): 8 s each on 4 vCPUs (AMD EPYC), summing to 24 s.", "Together these used 24 vCPU-minutes."]}}